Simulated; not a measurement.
{"formula": "Gd2Ti2O7", "space_group": "C2/m", "property": "thermal expansion", "method": {"name": "harmonic phonons by finite displacements in r²SCAN", "program": "Our DFT code for the forces and phonopy 4.13 for the interpolation, with our own scripts for the force constants and sums", "known_error": "In our tests of r²SCAN, 11 of 136 crystals with a measured structure had an imaginary mode, and in 7 crystals whose lowest mode was at 20i to 73i cm⁻¹, VASP's lay within 9 cm⁻¹ of it."}, "notes": ["Wavevectors q are in the reciprocal axes of the conventional cell.", "The remaining notes are on the crystal's structure and ground state.", "In a wide-gap oxide of Ti, V, Nb, Ta, Mo or W, the gap in r²SCAN is typically 0 to 15% below the measured edge of absorption, by our tests.", "r²SCAN can choose the wrong magnetic order, or give one to a crystal that really has none."], "structure": {"cell": {"a": 6.938, "b": 9.421, "c": 5.216, "beta": 101.39}, "sites": [["Gd", "4g", 0, 0.3078, 0], ["Ti", "4i", 0.2406, 0, 0.4067], ["O", "2c", 0, 0, 0.5], ["O", "4i", 0.4159, 0, 0.7219], ["O", "8j", 0.2366, 0.1607, 0.2117]], "relaxed_in": "r²SCAN", "starting_structure": "a calculated one from the Alexandria database"}, "values": {"mean_linear_expansion_at_300_K_1e-6_per_K": null}, "ground_state": {"method": "r²SCAN", "program": "our DFT code", "energy_above_hull_meV_per_atom": 44, "magnetic_order": "antiferromagnetic"}, "notes_on_the_results": {"notes": ["No expansion was calculated, since the quasi-harmonic approximation needs every phonon to be real.", "There are imaginary modes at 2 of the 6 wavevectors that were calculated. The lowest calculated mode is 32i cm⁻¹ at q = (1/2, 1/2, 1/2). It has 52% of its kinetic energy on Ti, 33% on O and 15% on Gd. O moves furthest. So the crystal would distort at 0 K, unless zero-point motion prevents it. Heat can make such a structure stable, which harmonic phonons can't show. The interpolation between the waves goes down to 46i cm⁻¹, which may be its own error.", "The remaining notes are on the crystal's structure and ground state.", "The crystal lies 44 meV per atom above another structure of this formula, one from the Materials Project in space group Fd-3m."]}, "run_times": {"this_property": ["Our DFT code, r²SCAN single point, 23 runs (11 atoms, 64 k-points, spin-polarised): 25 to 46 s each on 4 vCPUs (AMD EPYC), summing to 13 min.", "Our DFT code, r²SCAN single point, 67 runs (22 atoms, 32 k-points, spin-polarised): 18 to 31 s each on 16 vCPUs (AMD EPYC), summing to 26 min.", "Our DFT code, PBEsol single point, 2 runs (11 atoms, spin-polarised): 14 s (60 k-points) and 39 s (240 k-points) on 4 vCPUs (AMD EPYC).", "Our DFT code, PBEsol relaxation (11 atoms, 60 k-points, spin-polarised, 6 steps): 22 s on 4 vCPUs (AMD EPYC).", "Our DFT code, PBEsol single point with band energies, 2 runs (11 atoms, 240 k-points, spin-polarised): 16 s (bands at 21 k-points) and 24 s (bands at 130 k-points) on 16 vCPUs (AMD EPYC).", "Our DFT code, PBEsol DFPT permittivity and Born charges with their ground state (11 atoms, 60 k-points, spin-polarised): 77 s on 16 vCPUs (AMD EPYC).", "phonopy, phonon spectrum and thermal properties from given force constants (11 atoms): 4 s on 4 vCPUs (AMD EPYC).", "phonopy, phonon density of states from given force constants (11 atoms): 2 s on 4 vCPUs (AMD EPYC).", "Together these used 8.4 vCPU-hours."]}}